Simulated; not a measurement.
{"formula": "Ba10Bi4O3", "space_group": "I4/mmm", "property": "electric field gradients and quadrupole couplings", "method": {"name": "r²SCAN+rVV10", "program": "dft", "known_error": "In our tests on 74 crystals, 83 quadrupole couplings of various elements lay typically 10% from the measured ones, and within 25% four times in five, though small ones can be far off."}, "notes": ["The gradients are for atoms at rest. Vzz is the tensor's principal value of largest size. A coupling is the size of eQVzz/h, for the isotope's tabulated quadrupole moment Q (Stone, IAEA, INDC(NDS)-0833, 2021, and for Bi arXiv:2503.19488). A site's number counts its element's sites in the structure's order. The gradients are calculated with harder PAW data than usual, which can change the gradients at elements other than Bi by about a tenth.", "Spin–orbit coupling is left out, which can move the gradients at and beside Bi. In our tests it moved some heavy elements' by next to nothing, and Bi's in Bi₂Se₃ by over half."], "caution": "Some of these results are doubtful; see the notes after them.", "structure": {"cell": {"a": 5.371, "c": 39.875}, "sites": [["Ba", "4c", 0, 0.5, 0], ["Ba", "4e", 0, 0, 0.0681], ["Ba", "4e", 0, 0, 0.2129], ["Ba", "8g", 0, 0.5, 0.137], ["Bi", "4e", 0, 0, 0.3016], ["Bi", "4e", 0, 0, 0.4321], ["O", "2a", 0, 0, 0], ["O", "4e", 0, 0, 0.1371]], "relaxed_in": "r²SCAN+rVV10", "starting_structure": "a calculated one from the Alexandria database"}, "values": {"sites": {"Ba1": {"Vzz_1e21_V_per_m2": -17.9, "asymmetry": 0.03, "isotope": "137Ba", "quadrupole_coupling_size_MHz": 102, "highest_NQR_line_MHz": 51.0}, "Ba2": {"Vzz_1e21_V_per_m2": -14.2, "asymmetry": 0.0, "isotope": "137Ba", "quadrupole_coupling_size_MHz": 80.8, "highest_NQR_line_MHz": 40.4}, "Ba3": {"Vzz_1e21_V_per_m2": -3.96, "asymmetry": 0.0, "isotope": "137Ba", "quadrupole_coupling_size_MHz": 22.6, "highest_NQR_line_MHz": 11.3}, "Ba4": {"Vzz_1e21_V_per_m2": -16.7, "asymmetry": 0.04, "isotope": "137Ba", "quadrupole_coupling_size_MHz": 95.1, "highest_NQR_line_MHz": 47.6}, "Bi1": {"Vzz_1e21_V_per_m2": -12.3, "asymmetry": 0.0, "Vzz_axis": "along c (towards a neighbouring Ba)", "isotope": "209Bi", "quadrupole_coupling_size_MHz": 126, "highest_NQR_line_MHz": 21.0}, "Bi2": {"Vzz_1e21_V_per_m2": -1.32, "asymmetry": 0.0, "Vzz_axis": "along c", "isotope": "209Bi", "quadrupole_coupling_size_MHz": 13.5, "highest_NQR_line_MHz": 2.25}, "O1": {"Vzz_1e21_V_per_m2": 0.59, "asymmetry": 0.0, "isotope": "17O", "quadrupole_coupling_size_MHz": 0.366, "highest_NQR_line_MHz": 0.11}, "O2": {"Vzz_1e21_V_per_m2": 2.3, "asymmetry": 0.0, "isotope": "17O", "quadrupole_coupling_size_MHz": 1.42, "highest_NQR_line_MHz": 0.427}}}, "ground_state": {"method": "r²SCAN+rVV10", "program": "dft", "energy_above_hull_meV_per_atom": 20, "magnetic_order": "none"}, "notes_on_the_results": {"notes": ["At Bi2, a coarser mesh of k-points changes the gradient by 10%.", "By Löwdin's projections, Bi1's p orbital along the axis of Vzz holds 1.33 electrons, and the two across it 1.30 each on average; Bi2's p orbital along the axis of Vzz holds 1.27 electrons, and the two across it 1.26 each on average. These counts move charge from anions to cations, so they compare only between sites with like neighbours, and to about 0.03 electron. In our tests an imbalance of under 0.2 electron followed the gradient poorly.", "At Ba1, Ba2, Ba3, Ba4, O1 and O2, a coarser mesh of k-points may change the gradient by up to a quarter, or by 0.04 × 10²¹ V/m² where it is small."]}, "run_times": {"this_property": ["r²SCAN+rVV10 single point with electric field gradients, 2 runs (17 atoms, 800 eV cutoff): 51 s (243 k-points) and 72 s (324 k-points) on 16 vCPUs (AMD EPYC).", "r²SCAN+rVV10 single point (17 atoms, 243 k-points): 24 s on 16 vCPUs (AMD EPYC).", "Together these used 39 vCPU-minutes."]}}